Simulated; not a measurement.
{"formula": "SrCuAs2O7", "space_group": "P2_1/c", "property": "vacancy", "of": {"defect": "As vacancy", "site": ["As", "4e", 0.3311, 0.1864, 0.0059], "charge": 0}, "method": {"name": "r²SCAN supercell, relaxed in a fixed cell", "program": "dft", "known_error": "In 25 pure metals the vacancy's energy was 0.3 eV from the measured one on average and up to 1.1 eV off, and five vacancies other than O's in compounds with a gap were 0.2 to 1.1 eV too low; no alloy or metallic compound was checked, and of magnetic compounds only two oxides, whose O vacancies were 0.3 and 0.9 eV too high."}, "notes": ["It is in an antiferromagnetic supercell of 88 atoms that repeats every 10.0 Å.", "In the compound the chemical potential of As is at most its element's, and wherever it is lower, the vacancy costs less by as much.", "Only the neutral defect was calculated, though in a crystal with a gap a charged one may cost less.", "An element's sites are numbered in the order in which the structure lists them.", "The remaining notes are on the crystal's structure and ground state.", "r²SCAN can choose the wrong magnetic order, or give one to a crystal that really has none."], "caution": "Some of these results are doubtful; see the notes after them.", "values": {"formation_energy_with_its_atom_put_in_its_element_eV": 7.64, "the_same_with_no_atom_moved_eV": 12.04, "element_as": "black As (space group Cmce, not its usual form)", "change_of_net_moment_muB": 1.0}, "structure": {"cell": {"a": 5.603, "b": 8.278, "c": 13.851, "beta": 111.9}, "sites": [["Sr", "4e", 0.0055, 0.1608, 0.216], ["Cu", "4e", 0.3228, 0.6392, 0.6188], ["As", "4e", 0.3311, 0.1864, 0.0059], ["As", "4e", 0.4045, 0.0296, 0.6571], ["O", "4e", 0.0977, 0.1619, 0.8909], ["O", "4e", 0.1589, 0.0512, 0.6951], ["O", "4e", 0.2778, 0.0955, 0.1056], ["O", "4e", 0.3144, 0.1057, 0.5311], ["O", "4e", 0.3274, 0.627, 0.7655], ["O", "4e", 0.3604, 0.6508, 0.4819], ["O", "4e", 0.4961, 0.1599, 0.3472]], "relaxed_in": "r²SCAN", "starting_structure": "a calculated one from the Materials Project"}, "ground_state": {"method": "r²SCAN", "program": "dft", "energy_above_hull_meV_per_atom": 0, "magnetic_order": "antiferromagnetic"}, "notes_on_the_results": {"notes": ["Those differ slightly, which adds to the error of any difference between the runs, and can by itself fail a check.", "Of the sites that DFT relaxed, the cheapest is As1.", "Relaxing moves the nearest atoms: 4 O by between 1.21 Å inwards and 0.26 Å outwards. That counts only the distance from the site, and the whole move is up to 1.86 Å. The distances that shorten by 0.4 Å or more, to under 3.6 Å, are 2 O–O from 2.85 to 1.36 Å, 1 O–Sr from 5.39 to 3.58 Å, 1 Cu–O from 3.85 to 2.82 Å, 1 Cu–O from 3.30 to 2.83 Å, 1 O–O from 2.76 to 2.24 Å, 1 As–O from 4.28 to 3.27 Å and 4 more, which may include new bonds.", "The crystal's gap in r²SCAN is 1.80 eV, and the vacancy leaves 1.0 electrons in it, about 0.3 eV above the valence band, and 1.0 empty states in it, about 1.3 eV above the valence band. Further filled levels lie up to about 0.2 eV above the valence band.", "A learned potential (PET-OMat) gave DFT its first guess. It also pushed the atoms around this vacancy to look for other minima, and the lowest that it reached in that way led DFT to the form that counts. Such a search can miss a still lower one. Ten further starting structures for DFT, on one of the sites, had a new bond or two between the vacancy's anions, or one anion moved into the empty site. Those gave no clearly lower form. Also relaxed: As1 from its first guess, 0.05 eV higher (its largest move is O's 1.44 Å and its shortest new contact is O–O at 1.24 Å); As1 from a starting structure with an anion in the empty site, 0.17 eV higher (its largest move is O's 1.89 Å, its shortest new contact is O–O at 1.36 Å and its highest filled level lies about 0.3 eV above the valence band); As1 from the undistorted crystal, 0.37 eV higher (its largest move is O's 1.45 Å, its shortest new contact is O–O at 1.24 Å and its highest filled level lies about 0.4 eV above the valence band); As1 from a starting structure with an anion in the empty site, 0.46 eV higher; As1 from a starting structure with bonded anions, 0.60 eV higher; As1 from a starting structure with an anion in the empty site, 0.67 eV higher; As1 from a starting structure with bonded anions, 0.71 eV higher; As1 from a starting structure with bonded anions, 1.07 eV higher; As1 from a starting structure with bonded anions, 1.51 eV higher; As1 from a starting structure with an anion in the empty site, 2.21 eV higher; As1 from a starting structure with bonded anions, 2.25 eV higher; As1 from a starting structure with bonded anions, 2.63 eV higher. A further site was relaxed only with that potential, which puts As2 higher, though it can misrank them.", "The remaining notes are on the crystal's structure and ground state.", "Without a U, the gap in r²SCAN of a compound with moments on an open d shell can be several times too narrow."]}, "run_times": {"this_property": ["The learned potential PET-OMat, relaxations of a supercell with a vacancy (87 atoms, 2 defect positions): 3.4 min on 16 vCPUs (AMD EPYC).", "r²SCAN relaxation in a fixed cell, 13 runs (8 k-points, spin-polarised): from 1.8 min (88 atoms, 6 steps) to 7.2 min (87 atoms, 18 steps) on 16 vCPUs (AMD EPYC), summing to 51 min.", "r²SCAN single point, 5 runs (spin-polarised): from 24 s (44 atoms, 16 k-points) to 2.2 min (87 atoms, 8 k-points) on 16 vCPUs (AMD EPYC), summing to 6.9 min.", "r²SCAN relaxation in a fixed cell (87 atoms, 8 k-points, spin-polarised, 19 steps): 61 min on 16 vCPUs (AMD EPYC).", "Together these used 33 vCPU-hours.", "Its runs, timed or not, include those on the perfect crystal, but not any shared ones behind its element's energy."]}}